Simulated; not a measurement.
{"formula": "Na2CdSi2S6", "space_group": "Cc", "property": "refractive index and optical absorption", "method": {"name": "r²SCAN by independent particles, moved to HSE06's gap, without excitons, local fields, phonons or spin–orbit coupling", "program": "dft", "known_error": "In our tests on 54 crystals with direct gaps over 1.2 eV, it missed the refractive index measured below the gap by 3% on average, while Abbe numbers were about a quarter too high, and absorption near the edge was often only half the measured."}, "notes": ["The remaining notes are on the crystal's structure and ground state.", "The gap in r²SCAN is typically 20 to 30% too narrow, by our tests."], "structure": {"cell": {"a": 7.296, "b": 12.492, "c": 11.449, "beta": 99.04}, "sites": [["Na", "4a", 0, 0.0117, 0], ["Na", "4a", 0.1061, 0.2989, 0.6366], ["Cd", "4a", 0.1664, 0.2502, 0.2873], ["Si", "4a", 0.0376, 0.365, 0.0126], ["Si", "4a", 0.3547, 0.024, 0.7635], ["S", "4a", 0.0991, 0.4348, 0.8494], ["S", "4a", 0.1013, 0.0511, 0.2727], ["S", "4a", 0.2952, 0.3427, 0.1193], ["S", "4a", 0.3492, 0.1822, 0.8172], ["S", "4a", 0.3743, 0.2743, 0.4868], ["S", "4a", 0.392, 0.0013, 0.5795]], "relaxed_in": "r²SCAN", "starting_structure": "a guess, made by putting other elements into another crystal's structure, and relaxing or resizing it with learned potentials"}, "values": {"refractive_index_at_long_wavelengths": 2.09, "electronic_permittivity": 4.37, "refractive_index_at_589_nm": 2.16, "refractive_index_at_589_nm_by_polarisation": {"at 23° from a": 2.15, "along b": 2.17, "at 32° from c": 2.17}, "birefringence_at_long_wavelengths": 0.022, "birefringence_at_589_nm": 0.028, "abbe_number": 21, "onset_of_direct_absorption_at_1_per_μm_eV": 4.21, "onset_above_band_gap_eV": 0.11, "onset_of_direct_absorption_at_10_per_μm_eV": 4.64, "direct_absorption_at_589_nm_per_μm": 0, "efficiency_of_an_ideal_solar_cell_0.5_μm_thick_by_direct_absorption_percent": 0.0}, "ground_state": {"method": "r²SCAN", "program": "dft", "energy_above_hull_meV_per_atom": 2, "magnetic_order": "none"}, "notes_on_the_results": {"notes": ["Every transition is moved up by 0.56 eV, which makes the least direct gap 4.10 eV, as in HSE06. That is also its band gap.", "The transition across r²SCAN's least direct gap, at Γ, is allowed: its Kane energy 2|p|²/m is 1.04 eV, as a mean over polarisations.", "Some polarisation reaches 1 per μm at 4.14 eV, and at 4.35 eV all of them do, a spread of 0.21 eV. The first polarisation lies perpendicular to the ab plane and the last at 16° from a, 76° apart.", "Up to 11 eV, the mean ε₂, smoothed by 0.1 eV, has a peak of 7.0 at 7.3 eV.", "The onsets share the error of HSE06's gap. In our tests on crystals other than halides to which it gave 4 to 6 eV, HSE06 missed 14 measured band gaps by 0.4 eV on average, nearly always too narrow, and 28 edges of absorption by as much, either way."]}, "run_times": {"this_property": ["HSE06 single point with band energies (22 atoms, 12 k-points, bands at 5 k-points): 37 s on 16 vCPUs (Intel Xeon).", "r²SCAN single point with independent-particle optics (22 atoms, 45 k-points, 177 bands, k·p interpolation between the k-points): 1.9 min on 4 vCPUs (AMD EPYC).", "r²SCAN single point with independent-particle optics (22 atoms, 45 k-points, 1 k-point for the optics, 49 empty bands): 28 s on 16 vCPUs (Intel Xeon).", "Together these used 25 vCPU-minutes."]}}